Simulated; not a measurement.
{"formula": "KCrO2", "space_group": "R-3m", "property": "phonon spectrum", "method": {"name": "harmonic phonons by finite displacements in r²SCAN+U", "program": "The DFT code for the forces and phonopy 4.13 for the interpolation, with our own scripts for the force constants and sums", "known_error": "In our tests of r²SCAN on magnetic insulators, mostly with a U, the highest optical frequency at Γ, without any longitudinal shift, was typically 1% from the measured one and at worst 35% (17 crystals), and the entropy, which lacks the spins' part, up to 22% too low (4)."}, "notes": ["The force constants are from frozen waves at 12 distinct wavevectors, on a superlattice that is at least 10 Å across.", "In its magnetic state the force constants repeat in a cell 2 times the primitive one, in which modes are counted.", "The LO–TO splitting is from Born charges and ε∞ found by perturbation theory with PBEsol+U, on the crystal as relaxed in PBEsol+U, with a U of 2.8 eV on Cr, so the longitudinal modes and the highest frequency are less sure than the rest.", "The modes are counted in a larger cell than the crystal's primitive one, and each wave holds several of the crystal's own. So Γ, the zone's boundary and a wave that doubles the cell are here the larger cell's, and no frequency counts as the crystal's value at one of those.", "The sums over the modes are given whether or not the crystal survives to each temperature, and leave out anharmonicity, thermal expansion and the spins' part.", "An instability between the calculated wavevectors could be missed, as could a weak one to a uniform strain.", "The Debye temperature is that of a Debye spectrum with the same mean frequency, and can lie far from the usual one, which rests on the sound waves.", "The dispersion's lines are in the reciprocal axes of the conventional cell, and run from Γ up to the wave that doubles the cell in which modes are counted, so each point also has the modes that are folded onto it. A point with * is interpolated, which is least sure for the lowest branches, and can make a real mode imaginary. At ζ = 0 the longitudinal modes have their shift for that direction. The moments make some equivalent directions unlike. Each line is only one of those, and its indices don't say which.", "Wavevectors q are in the reciprocal axes of the conventional cell.", "The remaining notes are on the crystal's structure and ground state.", "In our tests on oxides, the gap in r²SCAN with a U missed measured ones by 0.5 eV on average, and was about as often too wide as too narrow.", "r²SCAN+U can choose the wrong magnetic order, or give one to a crystal that really has none."], "caution": "The crystal's structure or ground state is in some doubt; see the notes after the results.", "values": {"has_imaginary_modes": false, "highest_frequency_cm-1": 623, "dispersion_in_the_larger_cell_cm-1": {"(ζ, 0, 0)": {"ζ = 0": [0, 0, 0, 139, 143, 146, 166, 235, 250, 254, 260, 358, 409, 413, 427, 429, 440, 442, 477, 486, 531, 558, 559, 612], "ζ = 3/8*": [140, 156, 160, 163, 222, 223, 234, 246, 260, 271, 339, 358, 405, 412, 415, 417, 437, 446, 463, 480, 483, 494, 565, 580], "ζ = 3/4*": [120, 127, 160, 174, 185, 191, 204, 231, 262, 267, 287, 351, 396, 411, 419, 432, 444, 455, 463, 484, 486, 533, 560, 591], "ζ = 9/8*": [109, 111, 129, 155, 157, 160, 165, 222, 234, 260, 268, 353, 407, 413, 426, 434, 442, 447, 462, 478, 480, 565, 569, 603], "ζ = 3/2": [144, 145, 158, 166, 218, 234, 255, 256, 261, 272, 365, 367, 406, 410, 414, 415, 431, 432, 472, 482, 482, 490, 556, 564]}, "(ζ, ζ, 0)": {"ζ = 0": [0, 0, 0, 139, 143, 146, 166, 235, 250, 254, 260, 358, 409, 413, 427, 427, 440, 442, 477, 486, 531, 558, 559, 613], "ζ = 1/6*": [124, 127, 149, 151, 197, 203, 212, 212, 231, 233, 277, 285, 406, 412, 424, 427, 446, 451, 484, 493, 505, 514, 591, 600], "ζ = 1/4*": [129, 137, 161, 167, 183, 193, 220, 223, 253, 262, 290, 350, 399, 412, 419, 427, 442, 462, 468, 472, 486, 523, 565, 611], "ζ = 1/3*": [127, 150, 158, 198, 201, 204, 210, 232, 267, 290, 347, 357, 384, 409, 422, 428, 435, 453, 470, 475, 485, 513, 546, 595], "ζ = 1/2": [144, 145, 158, 166, 218, 234, 255, 256, 261, 272, 365, 367, 406, 410, 414, 415, 431, 433, 472, 482, 482, 490, 556, 564]}, "(0, 0, ζ)": {"ζ = 0": [0, 0, 0, 139, 139, 146, 166, 235, 250, 260, 308, 358, 409, 413, 426, 427, 429, 440, 442, 477, 486, 558, 559, 607], "ζ = 3/8*": [24, 27, 51, 137, 137, 146, 164, 232, 250, 263, 301, 358, 409, 413, 423, 428, 430, 441, 443, 476, 484, 559, 560, 609], "ζ = 3/4*": [48, 52, 101, 131, 132, 146, 161, 225, 250, 268, 283, 359, 410, 413, 420, 428, 430, 441, 445, 472, 482, 562, 564, 612], "ζ = 9/8*": [71, 73, 121, 122, 145, 148, 158, 220, 250, 256, 271, 360, 412, 414, 423, 427, 431, 440, 442, 467, 480, 564, 568, 615], "ζ = 3/2": [84, 84, 114, 114, 145, 157, 175, 218, 236, 250, 273, 360, 412, 414, 426, 428, 431, 439, 440, 465, 479, 565, 570, 615]}}, "density_of_states": {"bin_width_cm-1": 40, "percent_of_modes": [0, 1, 2, 11, 10, 10, 9, 2, 4, 3, 17, 14, 7, 4, 6, 1]}, "mean_frequency_cm-1": 342, "mean_frequency_by_element_cm-1": {"K": 179, "Cr": 305, "O": 443}, "debye_temperature_of_the_mean_frequency_K": 657, "widest_gap_cm-1": 14, "branch_groups": [{"branches": 12, "range_cm-1": [0, 371], "kinetic_energy_percent": {"K": 49, "Cr": 38, "O": 13}}, {"branches": 12, "range_cm-1": [385, 623], "kinetic_energy_percent": {"O": 87, "Cr": 12}}], "zero_point_energy_meV_per_atom": 63.7, "vibrational_free_energy_meV_per_atom": {"50 K": 64, "100 K": 63, "200 K": 55, "298 K": 40, "600 K": -43, "1000 K": -209}, "vibrational_entropy_J_per_K_mol_atoms": {"50 K": 0.6, "100 K": 3.5, "200 K": 11.2, "298 K": 18.2, "600 K": 33.4, "1000 K": 45.7}, "isochoric_heat_capacity_J_per_K_mol_atoms": {"50 K": 1.8, "100 K": 7.0, "200 K": 15.4, "298 K": 19.6, "600 K": 23.4, "1000 K": 24.4}, "isochoric_specific_heat_at_298_K_J_per_g_K": 0.636, "mean_on_site_force_constant_N_per_m": {"K": 80, "Cr": 327, "O": 194}, "rms_displacement_along_one_axis_at_298_K_Å": {"K": 0.087, "Cr": 0.057, "O": 0.068}, "rms_displacement_along_one_axis_at_0_K_Å": {"K": 0.051, "Cr": 0.036, "O": 0.052}, "rms_displacement_by_axis_at_298_K_Å": {"K": {"c": 0.087, "perpendicular to c": 0.087}, "Cr": {"c": 0.06, "perpendicular to c": 0.055}, "O": {"c": 0.069, "perpendicular to c": 0.067}}}, "structure": {"cell": {"a": 3.055, "c": 17.85}, "sites": [["K", "3a", 0, 0, 0], ["Cr", "3b", 0, 0, 0.5], ["O", "6c", 0, 0, 0.2236]], "relaxed_in": "r²SCAN+U (U = 1 eV on Cr)", "starting_structure": "a measured one from the Crystallography Open Database"}, "ground_state": {"method": "r²SCAN+U", "program": "dft", "energy_above_hull_meV_per_atom": 0, "magnetic_order": "antiferromagnetic"}, "notes_on_the_results": {"notes": ["At Γ the optical modes are at 139, 139, 146, 166, 235, 250, 254, 260, 358, 409, 413, 426, 427, 429, 440, 442, 477, 486, 531, 558 and 559 cm⁻¹. That is without the field of a longitudinal wave, with which the highest is 615 cm⁻¹.", "On the zone's boundary, where a wave doubles the cell, the lowest mode at each point is 84 cm⁻¹ at q = (0, 0, 3/2), 117 cm⁻¹ at q = (1/4, 0, 1/4), 129 cm⁻¹ at q = (0, 1/4, 5/4), 144 cm⁻¹ at q = (1/2, 0, 1/2) and 160 cm⁻¹ at q = (1/4, 1/4, 3/4). The softest has 68% of its kinetic energy on Cr and 32% on O, and moves the atoms mostly perpendicular to c. Cr moves furthest.", "The forces are those of its calculated antiferromagnetic order at 0 K.", "The remaining notes are on the crystal's structure and ground state.", "The lowest calculated mixture of competing phases rests on the fitted energy of Cr, with which that metal's compounds are usually off by 0.1 eV for each of its atoms, and seldom by over 0.3. Alloys and other metal-rich compounds of Cr are left out in r²SCAN+U, and one of them might lower the mixture."]}, "run_times": {"this_property": ["r²SCAN+U single point, 132 runs (spin-polarised): from 9 s (16 atoms, 96 k-points) to 95 s (96 atoms, 16 k-points) on 16 vCPUs, summing to 81 min.", "PBEsol+U single point (16 atoms, 60 k-points, spin-polarised): 8 s on 4 vCPUs (AMD EPYC).", "PBEsol+U single point (16 atoms, 225 k-points, spin-polarised): 8 s on 16 vCPUs (AMD EPYC).", "PBEsol+U relaxation (16 atoms, 60 k-points, spin-polarised, 6 steps): 7 s on 16 vCPUs (AMD EPYC).", "PBEsol+U single point with band energies, 3 runs (16 atoms, 225 k-points, spin-polarised): from 11 s (bands at 26 k-points) to 14 s (bands at 111 k-points) on 16 vCPUs (AMD EPYC), summing to 37 s.", "PBEsol+U DFPT permittivity and Born charges with their ground state (16 atoms, 80 k-points, further k-points of its own for the field's response, spin-polarised): 24 s on 16 vCPUs (AMD EPYC).", "phonopy, phonon spectrum and thermal properties from given force constants (8 atoms): 4 s on 4 vCPUs (AMD EPYC).", "phonopy, phonon density of states from given force constants (8 atoms): 3 s on 4 vCPUs (AMD EPYC).", "phonopy, phonon dispersion from given force constants (8 atoms): 2 s on 4 vCPUs (AMD EPYC).", "Together these used 22 vCPU-hours."]}}